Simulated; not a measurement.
{"formula": "Ca3In2As4", "space_group": "Pnnm", "property": "vacancy", "of": {"defect": "As vacancy", "site": ["As", "4g", 0.2576, 0.5708, 0], "charge": 0}, "method": {"name": "r²SCAN+rVV10 supercell, relaxed in a fixed cell", "program": "dft", "known_error": "In 25 pure metals the vacancy's energy was 0.3 eV from the measured one on average and up to 1.1 eV off, and five vacancies other than O's in compounds with a gap were 0.2 to 1.1 eV too low; no alloy or metallic compound was checked, and of magnetic compounds only two oxides, whose O vacancies were 0.3 and 0.9 eV too high."}, "notes": ["It is in a supercell of 72 atoms that repeats every 10.9 Å.", "In the compound the chemical potential of As is at most its element's, and wherever it is lower, the vacancy costs less by as much.", "Only the neutral defect was calculated, though in a crystal with a gap a charged one may cost less.", "An element's sites are numbered in the order in which the structure lists them."], "caution": "The crystal's structure or ground state is in some doubt; see the notes after the results.", "values": {"formation_energy_with_its_atom_put_in_its_element_eV": 2.22, "the_same_with_no_atom_moved_eV": 2.75, "element_as": "grey As (space group R-3m)", "change_of_net_moment_muB": 1.0}, "structure": {"cell": {"a": 6.606, "b": 16.095, "c": 4.314}, "sites": [["Ca", "2a", 0, 0, 0], ["Ca", "4g", 0.2779, 0.1954, 0], ["In", "4g", 0.14, 0.4117, 0], ["As", "4g", 0.2289, 0.827, 0], ["As", "4g", 0.2576, 0.5708, 0]], "relaxed_in": "r²SCAN+rVV10", "starting_structure": "a calculated one from the Materials Project"}, "ground_state": {"method": "r²SCAN+rVV10", "program": "dft", "energy_above_hull_meV_per_atom": 0, "magnetic_order": "none"}, "notes_on_the_results": {"notes": ["Of the sites that DFT relaxed, the cheapest is As2.", "Relaxing moves the nearest atoms: 2 In by 0.20 to 0.45 Å inwards; 4 Ca by 0.05 Å outwards on average.", "The crystal's gap in r²SCAN+rVV10 is 0.66 eV, and the vacancy leaves no level deep in it, and no free electrons or holes. Its empty levels lie down to about 0.1 eV under the conduction band, and its filled levels lie up to about 0.1 eV above the valence band, so any electrons that it frees lie there or lower.", "A learned potential (PET-OMat) gave DFT its first guesses, and found no other low minimum by pushing the atoms around this vacancy. From the undistorted crystal, DFT reached the same energy. Also relaxed: As1, 0.37 eV higher (its largest move is In's 0.33 Å and its highest filled level lies about 0.4 eV above the valence band).", "The remaining notes are on the crystal's structure and ground state.", "Learned potentials relaxed some other structures of this formula and put them higher, and DFT didn't calculate them, so one may still be lower.", "At its size, the gap in r²SCAN+rVV10 is typically 20 to 40% too narrow, by our tests, and can be under half the real one."]}, "run_times": {"this_property": ["The learned potential PET-OMat, relaxations of a supercell with a vacancy (71 atoms, 2 defect positions): 80 s on 16 vCPUs (AMD EPYC).", "r²SCAN+rVV10 relaxation in a fixed cell, 7 runs (8 k-points): from 31 s (71 atoms, 5 steps) to 5.2 min (71 atoms, spin-polarised, 6 steps) on 16 vCPUs, summing to 13 min.", "r²SCAN+rVV10 single point, 12 runs: from 25 s (18 atoms, 128 k-points) to 11 min (71 atoms, 32 k-points, spin-polarised) on 16 vCPUs, summing to 29 min.", "r²SCAN+rVV10 single point (18 atoms, 32 k-points): 19 s on 4 vCPUs (Intel Xeon).", "Together these used 12 vCPU-hours.", "Its runs, timed or not, include those on the perfect crystal, but not any shared ones behind its element's energy."]}}